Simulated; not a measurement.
{"reaction": "SiCl2(C2H4) → SiCl2 + C2H4", "what": "Loss of C2H4 from dichloro(ethylene)silicon as a neutral molecule, in the gas", "ligands": {"C2H4": "ethylene"}, "about": "Each species is calculated as one uncharged molecule in vacuum, in its lowest form found, whatever its form in a real solid, liquid or vapour. Molecules are chosen to fill series, and some have never been made.", "series": ["Loss of C2H4 from MCl2(C2H4) as a neutral molecule, in the gas", "Loss of L from SiCl2L as a neutral molecule, in the gas"], "method": {"program": "The DFT code, in Gaussian basis sets, with all electrons and scalar relativity (X2C).", "structures": "Shapes, conformers and spins were searched with the learned potential OrbMol-v2. The lowest few of each spin were then relaxed in PBE0-D3(BJ), which also gave the harmonic vibrations. That used x2c-TZVPPall on C and H, and the energies' basis on other atoms.", "energies": "Single points on those structures, each with a search for lower electronic states, in x2c-TZVPPall (quadruple zeta from K on) with added diffuse functions, and with no counterpoise correction. Open shells are unrestricted, and so is a singlet where that lowers it. Each species has the spin that is lowest in ωB97M-V, which is the main method. ωB97M(2) is a double hybrid.", "CCSD(T)": "On restricted Hartree–Fock orbitals, in x2c-TZVPPall, plus MP2's change on going to x2c-QZVPPall with added diffuse functions. Hf to Hg instead have cc-pwCVTZ-PP and cc-pwCVQZ-PP, with core potentials. The valence is correlated, with any shells just under it, and the rest is frozen. It isn't extrapolated to a complete basis.", "thermal_terms": "An ideal gas at 1 bar, of rigid rotors with PBE0-D3(BJ)'s unscaled harmonic vibrations. The entropy of modes under about 100 cm⁻¹ is damped by Grimme's formula. Only one conformer counts, so entropies and free energies of floppy molecules are rough. All the methods share these terms, and the spin–orbit shift.", "charges_and_bond_orders": "Intrinsic charges and spin populations come from the DFT code's own form of intrinsic atomic orbitals, and bond orders are Wiberg–Mayer indices in similar orbitals.", "spin_orbit_coupling": "Only degenerate radicals' first-order lowering is counted, from their PBE0 orbitals, or for a free atom from the DFT code's built-in PBE atom."}, "check_against_measurements": "This reaction counts as unchecked, as the check had too few cases like it. On 25 measured binding enthalpies of neutral ligands (mostly CO on transition metals, and amines and ethers on group 13), ωB97M-V is off by a mean of 13 kJ/mol (12%), and misses the marks that were set beforehand.", "check_of_the_search": "Of 139 random reactions that were searched again, with 2.5 times the effort and other random starts, 0 of 263 species and 2 of 32 saddles came out over 4 kJ/mol lower. The largest fall in a barrier was 41 kJ/mol (13%). The reaction enthalpies moved by a mean of 0.1 kJ/mol (0.04%). That leaves out 1 whose repeat hadn't ended.", "products_less_reactants": {"enthalpy_at_298_K_kJ_per_mol": {"ωB97M-V": 91.9, "PBE0-D3(BJ)": 118.1, "r²SCAN-D4": 119.3, "ωB97M(2)": 95.8, "CCSD(T)": 93.2}, "agreement": "The 5 values agree on its sign. They span 27 kJ/mol, or 30% of ωB97M-V's.", "its_parts_kJ_per_mol": {"ωB97M-V electronic energy": 96.5, "spin–orbit shift": 0.0, "PBE0-D3(BJ) zero-point energy": -8.6, "heating to 298 K": 4.0}, "PBE0-D3(BJ)_entropy_at_298_K_J_per_mol_K": 169, "ωB97M-V_Gibbs_energy_at_1_bar_kJ_per_mol": {"298 K": 42, "500 K": 8, "700 K": -25}, "D3(BJ)_dispersion's_part_of_PBE0's_value_kJ_per_mol": 9.2}, "the_broken_bond_in_PBE0-D3(BJ)": {"ligand": "C2H4", "binds": "by 2 of its 2 possible donor atoms", "distances_Å": {"Si–C": [1.812, 1.812]}, "sum_of_those_bonds'_orders": 1.74, "ligand's_intrinsic_charge_e": -0.54, "ligand's_Bader_charge_e": -1.27, "electronic_energy_to_part_the_unrelaxed_fragments_kJ_per_mol": 335, "their_relaxation_afterwards_kJ_per_mol": {"the rest": -10, "the ligand": -204}}, "ceilings_on_the_rate": {"method": "A rough ceiling, as no path was searched: the equilibrium constant, times the rate at which the two products would rejoin if every collision of hard spheres 5 Å across did so, and at most kT/h. A barrier to rejoining, a change of spin or the need to line up makes the real rate lower, perhaps by powers of ten. It's the forward rate alone, in the high-pressure limit, so a small molecule at a reactor's pressure can be far slower, and a surface far faster. The rates aren't checked against measurements, and an error of 10 kJ/mol changes one 8-fold at 300 °C. The methods share their entropies, whose error can be tenfold too, and isn't in the spread.", "200 °C": {"log10_of_the_rate_per_s": {"ωB97M-V": 8.6, "PBE0-D3(BJ)": 5.7, "r²SCAN-D4": 5.6, "ωB97M(2)": 8.1, "CCSD(T)": 8.4}, "spread_across_methods_in_powers_of_ten": 3.0, "in_ωB97M-V": {"set_by": "the products' parting", "ΔH_kJ_per_mol": 90, "log10_of_the_prefactor_of_exp(−ΔH/RT)_per_s": 18.5}}, "300 °C": {"log10_of_the_rate_per_s": {"ωB97M-V": 10.3, "PBE0-D3(BJ)": 7.9, "r²SCAN-D4": 7.8, "ωB97M(2)": 9.9, "CCSD(T)": 10.2}, "spread_across_methods_in_powers_of_ten": 2.5, "in_ωB97M-V": {"set_by": "the products' parting", "ΔH_kJ_per_mol": 89, "log10_of_the_prefactor_of_exp(−ΔH/RT)_per_s": 18.4}}, "400 °C": {"log10_of_the_rate_per_s": {"ωB97M-V": 11.4, "PBE0-D3(BJ)": 9.4, "r²SCAN-D4": 9.3, "ωB97M(2)": 11.1, "CCSD(T)": 11.3}, "spread_across_methods_in_powers_of_ten": 2.1, "in_ωB97M-V": {"set_by": "the products' parting", "ΔH_kJ_per_mol": 87, "log10_of_the_prefactor_of_exp(−ΔH/RT)_per_s": 18.2}}}, "species": [{"species": "SiCl2(C2H4)", "name": "dichloro(ethylene)silicon", "formula": "C2H4Cl2Si", "spin": "singlet", "starts_relaxed": {"by the learned potential": 40, "by DFT, until clearly higher": 1}, "in_PBE0-D3(BJ)": {"bonds_to_the_centre": [{"ligand": "Cl", "count": 2, "distances_Å": {"Si–Cl": 2.032}, "bond_order": 0.93, "relaxed_force_constant_N_per_m": 299, "ligand's_intrinsic_charge_e": -0.28}, {"ligand": "C2H4", "count": 1, "binds": "by 2 of its 2 possible donor atoms", "distances_Å": {"Si–C": [1.812, 1.812]}, "sum_of_those_bonds'_orders": 1.74, "ligand's_intrinsic_charge_e": -0.54}], "angles_degrees": {"C2H4–Si–Cl": [125], "Cl–Si–Cl": [111]}, "centre's_charge_e": {"intrinsic": 1.11, "Bader": 2.8}, "dipole_moment_D": 1.41, "highest_filled_level_eV": -7.31, "orbital_gap_eV": 6.76, "zero_point_energy_kJ_per_mol": 150.1, "entropy_at_298_K_J_per_mol_K": 332, "strongest_harmonic_infrared_bands_[cm⁻¹,km/mol]": [[582, 95], [706, 51], [739, 52], [876, 82], [1001, 54]], "atoms_Å": "Si 0.000 0.000 0.000; Cl 0.870 -1.352 -1.242; Cl 0.218 -0.569 1.939; C -0.083 1.754 -0.445; C -1.450 0.950 -0.526; H -0.037 2.516 0.325; H 0.311 2.096 -1.396; H -2.204 1.240 0.198; H -1.855 0.822 -1.524"}}, {"species": "SiCl2", "name": "silicon dichloride", "formula": "Cl2Si", "spin": "singlet", "spins_tried": ["singlet", "triplet"], "starts_relaxed": {"by the learned potential": 14, "by DFT, until clearly higher": 6}, "in_PBE0-D3(BJ)": {"bonds_to_the_centre": [{"ligand": "Cl", "count": 2, "distances_Å": {"Si–Cl": 2.078}, "bond_order": 1.06, "relaxed_force_constant_N_per_m": 239, "ligand's_intrinsic_charge_e": -0.29}], "angles_degrees": {"Cl–Si–Cl": [101]}, "centre's_charge_e": {"intrinsic": 0.58, "Bader": 1.5}, "dipole_moment_D": 0.9, "highest_filled_level_eV": -7.79, "orbital_gap_eV": 4.89, "zero_point_energy_kJ_per_mol": 7.3, "entropy_at_298_K_J_per_mol_K": 282, "strongest_harmonic_infrared_bands_[cm⁻¹,km/mol]": [[196, 2], [512, 273]], "atoms_Å": "Si 0.000 0.000 0.000; Cl -1.897 -0.780 0.335; Cl 0.814 -1.434 -1.265"}}, {"species": "C2H4", "name": "ethylene", "formula": "C2H4", "smiles": "C=C", "spin": "singlet"}], "run_times": ["search over shapes, conformers and spins, with the learned potential OrbMol-v2, 3 runs (3 to 9 atoms): 11 to 42 s each on 4 vCPUs (AMD EPYC).", "PBE0-D3(BJ) relaxations and vibrations, in the DFT code, 3 runs (3 to 9 atoms): 10 to 87 s each on 4 vCPUs (AMD EPYC).", "single points in four functionals, with PBE0's charges and bond orders, in the DFT code, 3 runs (3 to 9 atoms): 12 to 35 s each on 4 vCPUs (AMD EPYC).", "CCSD(T) in a triple-zeta basis, and MP2 in a quadruple-zeta one, in the DFT code (9 atoms): 41 s on 8 vCPUs (AMD EPYC).", "CCSD(T) in a triple-zeta basis, and MP2 in a quadruple-zeta one, in the DFT code, 2 runs (3 to 6 atoms): 5 s each on 4 vCPUs (AMD EPYC).", "PBE0-D3(BJ) single points of the two unrelaxed fragments, in the DFT code (3 atoms): 7 s on 4 vCPUs (AMD EPYC)."]}